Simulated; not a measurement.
{"formula": "SrAgSeF", "space_group": "P4/nmm", "property": "electric field gradients and quadrupole couplings", "method": {"name": "r²SCAN", "program": "dft", "known_error": "In our tests on 74 crystals, 83 quadrupole couplings of various elements lay typically 10% from the measured ones, and within 25% four times in five, though small ones can be far off."}, "notes": ["The gradients are for atoms at rest. Vzz is the tensor's principal value of largest size. A coupling is the size of eQVzz/h, for the isotope's tabulated quadrupole moment Q (Stone, IAEA, INDC(NDS)-0833, 2021).", "The remaining notes are on the crystal's structure and ground state.", "r²SCAN puts Cu's and Ag's filled d levels too high, so such a compound's gap is typically 0.6 to 1.1 eV too narrow, and can close."], "structure": {"origin_choice": 2, "cell": {"a": 4.159, "c": 9.329}, "sites": [["Ag", "2a", 0.75, 0.25, 0], ["Sr", "2c", 0.25, 0.25, 0.3523], ["Se", "2c", 0.25, 0.25, 0.8025], ["F", "2b", 0.75, 0.25, 0.5]], "relaxed_in": "r²SCAN", "starting_structure": "a calculated one, made by putting other elements into a structure from the Materials Project or the Crystallography Open Database and relaxing it with the learned potential PET-OMat"}, "values": {"sites": {"Ag": {"Vzz_1e21_V_per_m2": -1.76, "asymmetry": 0.0}, "Sr": {"Vzz_1e21_V_per_m2": 2.85, "asymmetry": 0.0, "Vzz_axis": "along c", "isotope": "87Sr", "quadrupole_coupling_size_MHz": 21.0, "highest_NQR_line_MHz": 3.51}, "Se": {"Vzz_1e21_V_per_m2": 8.84, "asymmetry": 0.0}, "F": {"Vzz_1e21_V_per_m2": 0.151, "asymmetry": 0.0}}}, "ground_state": {"method": "r²SCAN", "program": "dft", "energy_above_hull_meV_per_atom": 0, "magnetic_order": "none"}, "run_times": {"this_property": ["r²SCAN single point with electric field gradients (8 atoms, 256 k-points): 10 s on 4 vCPUs (AMD EPYC)."]}}